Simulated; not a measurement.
{"formula": "ZrF4", "space_group": "P-1", "property": "band gap under pressure", "method": {"name": "r²SCAN, from cells of slightly less and more volume with the shape and atoms relaxed, at 0 K", "program": "dft", "known_error": "In our tests of r²SCAN on nine mostly stiff crystals without moments, the gap's dE/d ln V was on average 1.0 eV from the measured one and its dE/dP 7 meV per GPa, though a soft crystal's error per GPa can be many times that."}, "notes": ["The remaining notes are on the crystal's structure and ground state.", "The gap of a halide in r²SCAN is typically 25 to 35% too narrow, by our tests."], "caution": "Some of these results are doubtful; see the notes after them.", "values": {"gap_slope_with_pressure_meV_per_GPa": 10.5, "gap_slope_with_log_volume_eV": -0.71, "least_direct_gap_slope_with_log_volume_eV": -0.9, "hydrostatic_bulk_modulus_GPa": 67.7}, "structure": {"cell": {"a": 4.914, "b": 5.411, "c": 5.541, "alpha": 63.64, "beta": 70.2, "gamma": 83.46}, "sites": [["Zr", "2i", 0.2415, 0.2388, 0.0737], ["F", "1a", 0, 0, 0], ["F", "1b", 0, 0, 0.5], ["F", "2i", 0.0266, 0.4922, 0.7813], ["F", "2i", 0.4323, 0.8235, 0.235], ["F", "2i", 0.469, 0.672, 0.7853]], "relaxed_in": "r²SCAN", "starting_structure": "a calculated one from the Alexandria database"}, "ground_state": {"method": "r²SCAN", "program": "dft", "energy_above_hull_meV_per_atom": 45, "band_gap_eV": 6.2, "magnetic_order": "none"}, "notes_on_the_results": {"notes": ["With 2% less and more volume (steps of 0.02 in ln V), and the shape and atoms relaxed, the pressure changes by +1.45 and −1.26 GPa, which is a bulk modulus of 67.7 GPa. Each 1% of volume changes a by 0.24%, b by 0.12% and c by 0.72%, and the angles too.", "The r²SCAN gap changes by +13 meV when squeezed and by −15 meV when stretched, so dE/d ln V is −0.71 eV and dE/dP is 10.5 meV per GPa.", "The least direct gap changes by +17 meV when squeezed and by −19 meV when stretched, so its dE/d ln V is −0.90 eV and its dE/dP is 13.2 meV per GPa.", "A slope of under 1 eV in the volume is within the method's error, so even its sign is unsure.", "The remaining notes are on the crystal's structure and ground state.", "The crystal lies 45 meV per atom above another structure of this formula, a measured one (COD 2019609) in space group P2_1/c."]}, "run_times": {"this_property": ["r²SCAN relaxation in a fixed cell, 11 runs (10 atoms, 336 k-points): from 10 s (2 steps) to 27 s (5 steps) on 16 vCPUs (Intel Xeon), summing to 3.2 min.", "r²SCAN single point with band energies, 3 runs (10 atoms, 80 k-points, bands at 125 k-points): 15 to 24 s each on 4 vCPUs (Intel Xeon), summing to 63 s.", "Together these used 56 vCPU-minutes."]}}